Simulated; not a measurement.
{"formula": "CaPtAl4", "space_group": "Cmcm", "property": "orbital make-up of the electronic states", "method": {"name": "r²SCAN, with Löwdin's projections of the states", "program": "our DFT code", "known_error": "In our tests on 61 crystals, our DFT code and VASP agreed within 0.05 eV on a centre and 1 point on a share nine times in ten, but another choice of orbitals often changes a share by 10 to 60% of itself, and typically moves a centre by 0.1 eV, or by 0.3 for an early metal's d and 0.7 for a metal's p."}, "notes": ["Our DFT code projects the states on free atoms' orbitals, made orthogonal by Löwdin's method, and our own script averages over energy, so counts and shares are approximate.", "A shell's centre is the mean energy of the middle 80% of its filled states, over all its element's atoms, and its marks are the means around their 10% and 90% points. Its count includes its share of the bonds, so a formally empty shell has one too.", "Energies are from the Fermi level, and states are counted down to −12 eV, or −17 for Al 3p. A shell may have gaps between its marks, so its centre is a mean and needn't be a level. Weight in a distant band can pull a mark far out, and the centre too.", "Densities of states are of both spins, and are converged to about 5%, except beside narrow peaks and in dips. Those at the Fermi level are averaged over about 0.1 eV, so beside a steep edge they take in its tail.", "The rest of the states lies in shells that aren't named, such as most elements' outer s, or in no orbital, as between the atoms. Most metals' empty p shells aren't projected on, so their neighbours' counts and shares take in part of that weight.", "The empty d shell of Ca is projected on for the shares, and not for the counts.", "The d shell of Ca is wide enough to take in part of the neighbours' states, so its weight at the Fermi level can be too high.", "These states are calculated without spin–orbit coupling, which would split Pt 5d."], "values": {"filled_shells": {"Pt 5d": {"electrons_per_atom": 9.1, "centre_eV": -4.54, "lower_mark_eV": -6.0, "upper_mark_eV": -2.7}, "Al 3p": {"electrons_per_atom": 2.3, "centre_eV": -3.26, "lower_mark_eV": -7.3, "upper_mark_eV": -0.6}}, "states_at_the_fermi_level_per_eV_per_atom": 0.28, "mean_states_per_eV_per_atom_in_ranges_from_the_fermi_level": {"−1.5 to 0 eV": 0.42, "−0.3 to 0 eV": 0.31, "0 to 0.3 eV": 0.26, "0 to 1.5 eV": 0.26}, "shares_at_the_fermi_level_percent": {"Al 3p": 59, "Ca 3d": 16, "Pt 5d": 8, "the rest": 17}, "states_at_the_fermi_level_per_eV_per_atom_of_its_element": {"Ca 3d": 0.27, "Pt 5d": 0.13, "Al 3p": 0.25}}, "structure": {"cell": {"a": 4.191, "b": 15.742, "c": 6.807}, "sites": [["Ca", "4c", 0, 0.3778, 0.25], ["Pt", "4c", 0, 0.7244, 0.25], ["Al", "4a", 0, 0, 0], ["Al", "4c", 0, 0.5694, 0.25], ["Al", "8f", 0, 0.1848, 0.0525]], "relaxed_in": "r²SCAN", "starting_structure": "a calculated one from the Open Quantum Materials Database"}, "ground_state": {"method": "r²SCAN", "program": "our DFT code", "energy_above_hull_meV_per_atom": 71, "magnetic_order": "none"}, "notes_on_the_results": {"notes": ["Within 1.5 eV of the Fermi level the density of states, per eV and atom and averaged over about 0.1 eV, is highest (0.51) at −0.90 eV. Within 1.5 eV of the Fermi level it is lowest (0.22) at +1.10 eV."]}, "run_times": {"this_property": ["Our DFT code, r²SCAN single point with density of states, 2 runs (12 atoms, 405 k-points, 2,560-point k-mesh for the density of states): 26 to 28 s each on 16 vCPUs (AMD EPYC).", "Of these, the runs added for the analysis of the shells (methods run: r²SCAN) used 6.9 vCPU-minutes.", "Of these, the runs added for the analysis of the Fermi level (methods run: r²SCAN) used 7.5 vCPU-minutes.", "A calculation may also rest on runs that weren't added for it."]}}